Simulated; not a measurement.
{"material": "amorphous Ag₁₉Se₈₁", "nominal_atomic_percent": {"Ag": 19.0, "Se": 81.0}, "how_its_cells_were_made": "The learned potential PET-MAD-S 1.6 cooled 6 melts of about 100 atoms (starting temperature 700 to 800 K) at 5.4 to 6.2 K/ps, under 1 GPa and with its pressure corrected to DFT's, to 45% of their starting temperature, and then to 300 K in a few ps. VASP, in r²SCAN+rVV10 without spin, then relaxed each glass's atoms and volume at 0 K. The melts were cooled under a load, which was chosen to bring six trial glasses near their measured densities. So fast a quench leaves more disorder than a real glass has, and the composition may really crystallise or unmix.", "cell": "Number 3 of 6. One cell's values scatter about the glass's.", "atoms_in_the_cell": {"Ag": 20, "Se": 83}, "structure": {"method": "A learned potential's quench, last relaxed in r²SCAN+rVV10 by our DFT code.", "cubic_cell_side_angstrom": 13.908, "positions_angstrom": {"Ag": [[9.02, 1.3, 5.6], [5.56, 3.58, 12.76], [1.72, 3.42, 7.77], [9.54, 11.51, 6.7], [9.66, 3.28, 1.4], [11.34, 9.23, 3.71], [6.12, 13.06, 12.15], [10.67, 3.47, 7.49], [1.55, 10.72, 11.82], [3.16, 2.89, 1.75], [2.2, 11.82, 8.39], [1.11, 8.96, 5.12], [2.17, 2.78, 4.58], [13.83, 1.08, 4.96], [8.1, 4.45, 11.5], [5.11, 10.76, 4.41], [11.8, 0.59, 1.49], [8.5, 12.64, 13.81], [12.97, 5.74, 2.21], [3.84, 13.16, 13.82]], "Se": [[4.99, 1.44, 5.01], [12.78, 2.3, 10.29], [1.73, 4.58, 10.14], [13.58, 8.21, 2.89], [9.24, 4.91, 9.19], [4.47, 11.59, 6.93], [3.86, 13.39, 9.71], [1.39, 13.0, 6.07], [13.46, 6.99, 6.52], [13.68, 11.16, 5.88], [11.44, 13.27, 7.44], [11.24, 9.48, 7.83], [1.27, 12.38, 13.79], [0.43, 9.54, 1.09], [1.75, 5.32, 4.55], [10.16, 3.05, 3.95], [6.74, 4.17, 2.5], [4.11, 11.59, 11.23], [8.74, 8.93, 0.73], [7.56, 12.32, 8.31], [3.18, 13.74, 2.68], [3.6, 1.74, 12.81], [11.75, 13.72, 4.01], [2.86, 7.25, 11.17], [4.49, 7.96, 6.75], [4.4, 8.61, 12.48], [6.04, 11.95, 1.04], [1.24, 1.34, 2.54], [13.16, 2.91, 6.69], [2.14, 5.72, 6.81], [0.68, 5.63, 13.86], [3.09, 5.08, 0.11], [13.72, 3.51, 13.5], [1.37, 9.39, 8.24], [0.01, 0.06, 12.63], [2.67, 10.05, 1.63], [11.04, 7.81, 6.12], [6.43, 7.53, 11.85], [6.96, 1.4, 11.26], [9.19, 0.86, 11.85], [5.4, 4.76, 10.48], [8.51, 13.61, 3.49], [12.11, 12.14, 9.52], [4.81, 5.32, 3.33], [4.99, 5.69, 6.71], [10.44, 10.57, 0.8], [12.29, 7.9, 12.74], [3.65, 8.56, 4.63], [9.89, 2.91, 12.73], [4.02, 6.66, 1.59], [9.86, 1.02, 8.04], [10.52, 6.39, 12.25], [6.86, 2.0, 8.35], [0.36, 12.7, 10.09], [10.35, 5.01, 5.22], [6.12, 10.42, 8.02], [9.23, 10.67, 4.29], [11.73, 13.33, 13.11], [10.78, 6.57, 9.75], [2.47, 11.62, 3.46], [6.09, 12.92, 3.18], [3.2, 1.35, 6.58], [6.84, 5.84, 13.41], [5.76, 2.48, 1.19], [7.45, 5.77, 5.93], [11.6, 10.14, 12.63], [7.98, 7.93, 6.37], [12.78, 11.63, 3.71], [13.32, 4.57, 10.0], [7.41, 9.22, 4.35], [0.02, 1.39, 8.37], [2.59, 1.29, 10.79], [4.82, 3.04, 9.07], [9.01, 11.64, 10.1], [12.97, 5.28, 4.87], [1.06, 8.59, 10.44], [9.37, 7.36, 2.34], [12.91, 3.0, 1.75], [9.74, 8.78, 9.53], [6.72, 2.74, 6.05], [7.76, 10.93, 11.91], [10.56, 5.73, 1.08], [8.99, 0.74, 1.48]]}}, "density": {"method": "The volume that VASP's r²SCAN+rVV10 gave after the learned potential's quench.", "known_error": "It was about 4% under the measured density in 32 chalcogenide glasses and films.", "g_per_cm3": 5.38}, "thermal_conductivity": {"method": "Calculated by the harmonic theory of Allen and Feldman, in r²SCAN+rVV10 without spin, by our plane-wave PAW DFT code. That relaxed the cell's atoms again at its volume, to 0.003 eV/Å, and found its force constants by perturbation theory, at 420 eV and Γ. They were interpolated to 4×4×4 wavevectors. The long-ranged forces of the Born charges are left out in this cell, where the filled and empty levels at that k-point, which may be a defect's, lie within 0.5 eV, and the levels there are smeared by 0.05 eV. A mode's diffusivity sums its couplings to the others by the heat flux, and we gave that sum's delta function a Gaussian's standard deviation of 0.32 meV, which is four spacings of the lower half of the modes. The modes have Bose–Einstein statistics, and the structure is frozen at every temperature. Anharmonicity, the long free paths of sound waves, any electrons' heat and a film's interfaces are left out.", "known_error": "It usually reads low, and it failed its check on changes. For about 35 chalcogenide glasses and films at room temperature, it gave a median of about 0.75 of the measured value, and 0.6 to 1.15 for eight in ten. Most bulk selenides read about 0.7, as did Ge₂Sb₂Te₅, the best-measured film, while one laboratory's films and two Te-rich glasses mostly read high. It followed the changes among bulk Ge–Ga–Se glasses, but among like tellurides it did worse than assuming none. Other temperatures are unchecked, and many such glasses soften or crystallise below 600 K.", "at_300_k_w_per_m_k": 0.178, "along_x_y_and_z_at_300_k_w_per_m_k": [0.196, 0.186, 0.154], "by_temperature_w_per_m_k": {"100 K": 0.165, "150 K": 0.173, "200 K": 0.176, "250 K": 0.178, "300 K": 0.178, "400 K": 0.179, "500 K": 0.18, "600 K": 0.18}}, "run_times": ["r²SCAN+rVV10 relaxation, perturbation theory and Allen–Feldman sums in our DFT code (103 atoms): 4,005 s on 16 vCPUs (AMD EPYC)."]}